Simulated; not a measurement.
{"formula": "NH4LiPO3F", "space_group": "P2_1/c", "property": "Seebeck coefficient against doping and temperature", "of": {"carriers": "electrons"}, "method": {"name": "Boltzmann equation at a constant relaxation time, on HSE06's bands with spin–orbit coupling, as our own script fitted them to its levels and r²SCAN's", "program": "The DFT code and BoltzTraP2 26.3.1", "known_error": "In our only tests with gaps over 1 eV in r²SCAN, on three oxides and TiCoSb, whose gaps reach 2.2 eV, it fell short of all 14 measured coefficients, typically by a third. Our checks add no k-points between the lines that a note describes, so a value can occasionally be off by several times what they show, above all where many bands cross near an edge, as in a supercell."}, "notes": ["Each mass is that of one parabolic band with as many electrons and the same conductivity or Seebeck coefficient.", "The values without an axis are for grains of all orientations side by side. In so low a symmetry the axes are the conductivity's principal ones, which are found anew at each doping and temperature.", "While one sign of carrier conducts, the coefficient depends on how the relaxation time changes with energy, and not on its length. The second set of values has scattering in proportion to the density of states, which in doped crystals missed measurements by more, nearly always falling short, and sometimes had the wrong sign.", "The highest power factor is sought among the dopings of 10¹⁷ to 10²¹ per cm³ that give the coefficient the carriers' own sign, and leave the Fermi level within 0.5 eV of the gap.", "Doping only moves the Fermi level in the static crystal's bands, which is crude at 10²¹ per cm³. Phonon drag and polarons are left out, and whether the crystal can be so doped or so heated isn't calculated.", "The remaining notes are on the crystal's structure and ground state.", "The gap in r²SCAN+rVV10 is typically 20 to 30% too narrow, by our tests."], "caution": "Some of these results are doubtful; see the notes after them.", "values": {"net_doping_per_cm3": [1e+18, 1e+19, 1e+20, 1e+21], "seebeck_coefficient_microvolt_per_K": {"300 K": [-412, -220, -72, null], "600 K": [-502, -306, -130, null], "900 K": [-554, -357, -172, null]}, "seebeck_coefficient_with_scattering_by_density_of_states_microvolt_per_K": {"300 K": [-368, -180, -48, null], "600 K": [-456, -261, -94, null], "900 K": [-507, -311, -131, null]}, "seebeck_coefficient_by_axis_microvolt_per_K": {"best conducting": {"300 K": [-412, -220, -72, null], "600 K": [-502, -306, -130, null], "900 K": [-554, -358, -172, null]}, "second": {"300 K": [-412, -220, -72, null], "600 K": [-502, -306, -130, null], "900 K": [-555, -358, -172, null]}, "third": {"300 K": [-412, -220, -72, null], "600 K": [-502, -306, -130, null], "900 K": [-554, -357, -171, null]}}, "conductivity_over_relaxation_time_1e18_per_ohm_m_s": {"300 K": [0.053, 0.52, 5.1, null], "600 K": [0.052, 0.51, 5.0, null], "900 K": [0.051, 0.5, 5.0, null]}, "conductivity_over_relaxation_time_by_axis_1e18_per_ohm_m_s": {"best conducting": {"300 K": [0.053, 0.53, 5.2, null], "600 K": [0.052, 0.52, 5.1, null], "900 K": [0.051, 0.51, 5.0, null]}, "second": {"300 K": [0.053, 0.52, 5.1, null], "600 K": [0.051, 0.51, 5.0, null], "900 K": [0.05, 0.5, 4.9, null]}, "third": {"300 K": [0.052, 0.52, 5.0, null], "600 K": [0.051, 0.51, 5.0, null], "900 K": [0.05, 0.5, 4.9, null]}}, "fermi_level_above_the_conduction_band_bottom_eV": {"300 K": [-0.06, 0.01, 0.14, null], "600 K": [-0.17, -0.05, 0.13, null], "900 K": [-0.31, -0.12, 0.1, null]}, "conductivity_mass_in_electron_masses": {"300 K": [0.54, 0.54, 0.55, null], "600 K": [0.55, 0.55, 0.56, null], "900 K": [0.56, 0.56, 0.57, null]}, "seebeck_mass_in_electron_masses": {"300 K": [0.53, 0.53, 0.54, null], "600 K": [0.53, 0.53, 0.54, null], "900 K": [0.54, 0.54, 0.54, null]}, "highest_power_factor_over_relaxation_time_1e10_W_per_m_K2_s": {"300 K": 3.0, "600 K": 8.5, "900 K": 15}, "doping_at_that_power_factor_per_cm3": {"300 K": 3e+19, "600 K": 1e+20, "900 K": 2e+20}, "seebeck_coefficient_at_that_power_factor_microvolt_per_K": {"300 K": -131, "600 K": -132, "900 K": -139}, "gap_of_these_bands_eV": 7.4}, "structure": {"cell": {"a": 5.47, "b": 4.935, "c": 14.084, "beta": 91.36}, "sites": [["Li", "4e", 0.1835, 0.0601, 0.2459], ["P", "4e", 0.297, 0.5653, 0.1429], ["O", "4e", 0.1269, 0.0714, 0.7106], ["O", "4e", 0.2409, 0.6365, 0.6257], ["O", "4e", 0.4335, 0.012, 0.3397], ["N", "4e", 0.24, 0.5439, 0.4225], ["H", "4e", 0.0602, -0.0053, 0.9029], ["H", "4e", 0.2548, -0.0601, 0.9955], ["H", "4e", 0.3025, 0.7209, 0.3912], ["H", "4e", 0.3407, 0.1172, 0.8991], ["F", "4e", 0.2396, 0.0733, 0.5424]], "relaxed_in": "r²SCAN+rVV10", "starting_structure": "a measured one from the Crystallography Open Database"}, "ground_state": {"method": "r²SCAN+rVV10", "program": "dft", "energy_above_hull_meV_per_atom": 0, "magnetic_order": "none"}, "notes_on_the_results": {"notes": ["The bands are r²SCAN's, corrected by a fit to HSE06's own levels at 36 k-points. Near the edges the fit misses a point that is left out of it by about 1 meV, on average.", "The bands have a gap of 7.40 eV, against a gap of 6.19 eV in r²SCAN with spin–orbit coupling.", "The sums count the calculated bands' states within 1.2 eV of the band edges, with BoltzTraP2's limit on the Fermi function's argument (fd._FD_XMAX) set to 60. For the second set, our script finds the mean squared velocity at each energy in bins of 0.005 meV, on up to eight randomly shifted k-meshes.", "BoltzTraP2 interpolated the bands from 602 k-points that symmetry leaves distinct, and misses further points near the edges by about 1 meV. The crystal's lattice planes lie up to 14.1 Å apart, so each k-point near a band edge was put on a line of 16 across the zone, at right angles to those planes. As a check, the sums were repeated with lines of half as many, and with a Fourier series that is smoother from one line to the next, each time with other random shifts. That changes the given tables of Seebeck coefficients and conductivities by 1% or less, with a coefficient's size taken as at least 86 μV/K and at most 500.", "A null Seebeck coefficient at one doping is where the Fermi level would lie over 0.5 eV beyond the gap, which wasn't calculated."]}, "run_times": {"this_property": ["r²SCAN single point, 2 runs (44 atoms): 7 s (32 k-points) and 11 s (100 k-points) on 16 vCPUs (AMD EPYC).", "r²SCAN single point with band energies, 2 runs (44 atoms, 32 k-points): 7 s (bands at 5 k-points) and 13 s (bands at 70 k-points) on 16 vCPUs (AMD EPYC).", "r²SCAN+SOC single point with band energies, 4 runs (44 atoms, 32 k-points): from 21 s (bands at 33 k-points) to 68 s (bands at 60 k-points) on 16 vCPUs, summing to 2.5 min.", "Gaussian-process model of a hybrid's correction to the bands, 3 runs: 1 to 2 s each on 4 vCPUs (Intel Xeon), summing to 5 s.", "HSE06+SOC single point with band energies, 3 runs (44 atoms, 12 k-points, light settings): from 73 s (bands at 9 k-points) to 2.5 min (bands at 12 k-points) on 32 vCPUs (Intel Xeon), summing to 5.4 min.", "r²SCAN+SOC single point with band energies, 5 runs (44 atoms, 32 k-points, bands at 94 k-points): 58 s to 2.7 min each on 16 vCPUs, summing to 10 min.", "BoltzTraP2, band interpolation and Boltzmann transport, 3 runs (44 atoms, 14 bands): from 17 s (306 irreducible k-points) to 36 s (602 irreducible k-points) on 4 vCPUs (AMD EPYC), summing to 85 s.", "Together these used 6.5 vCPU-hours."]}}